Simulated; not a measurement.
{"formula": "LaFe4B", "space_group": "P6/mmm", "property": "optical response and colour of a metal", "method": {"name": "r²SCAN", "program": "dft", "known_error": "In our tests on 21 metals, its reflectance near 633 nm missed the measured one by 4 percentage points in the median, but by 19 to 28 in copper, TiN and AuAl₂, and in an earlier test by 38 in VN."}, "notes": ["The spectrum is that of independent particles, without local fields or spin–orbit coupling. The free electrons' damping isn't calculated, but taken as 0.1 eV. The transitions between bands are smeared by 0.1 eV, and their lifetimes, which would smooth peaks and dips, are left out.", "A reflectance is a flat surface's at normal incidence, and the colour is that of its mirror reflection in daylight. They and ε are means over polarisations. The film is free-standing and has that mean ε, and the sunlight is AM1.5G. The sphere is far smaller than the wavelength, and a value for a range is a mean over photon energy.", "These are the figures of the magnetic order that is given, and can change much with that order. The plasma energy and colour can be far off if the moments are false. r²SCAN misplaces the f levels of La, so the transitions from or to them are unreliable.", "The lowest plasmon is taken as the first energy at which ε₁ rises through zero with an ε₂ under 2, or under 5 if that zero is sharp. The strongest peak of energy loss can lie far higher. Over 8 eV ε₁ often grazes zero, so the plasmon can be many eV wide, and another zero could have counted. Its energy hasn't been tested against measurement.", "The remaining notes are on the crystal's structure and ground state.", "r²SCAN puts the magnetic metals Cr, Fe and Co too low in energy beside many of their compounds, so one that has been made can seem unstable, most of all where that element is among its competing phases.", "r²SCAN can give a metal moments that are too large, or that the real one lacks, and can choose the wrong order."], "caution": "The crystal's structure or ground state is in some doubt; see the notes after the results.", "values": {"unscreened_plasma_energy_of_free_electrons_eV": 2.96, "least_unscreened_plasma_energy_over_polarisations_eV": 2.55, "polarisation_of_plasmon_and_onset": "along c", "lowest_plasmon_eV": 9.01, "interband_onset_eV": null, "reflectance_percent": {"450 nm": 54, "550 nm": 56, "633 nm": 55, "650 nm": 54}, "permittivity_at_633_nm": {"ε1": 3.4, "ε2": 24}, "interband_ε2": {"0.5 eV": 65, "0.75 eV": 42, "1 eV": 33, "1.25 eV": 29, "1.5 eV": 27, "2 eV": 24, "3 eV": 14, "5 eV": 7.0}, "colour_CIELAB": {"L*": 79, "a*": -1, "b*": 2, "C*": 2}, "sunlight_absorbed_by_an_opaque_piece_percent": 42, "daylight_through_a_10_nm_film_percent": 20, "width_of_hyperbolic_range_eV": 0.0, "absorption_of_a_small_sphere_in_water_um2_per_um3": {"400 to 700 nm": 14, "700 to 1350 nm": 4.9}, "mean_interband_ε2_from_800_to_2500_nm": 37}, "structure": {"cell": {"a": 5.23, "c": 7.113}, "sites": [["La", "1a", 0, 0, 0], ["La", "1b", 0, 0, 0.5], ["Fe", "2c", "1/3", "2/3", 0], ["Fe", "6i", 0.5, 0, 0.2875], ["B", "2d", "1/3", "2/3", 0.5]], "relaxed_in": "r²SCAN", "starting_structure": "a calculated one from the Alexandria database"}, "ground_state": {"method": "r²SCAN", "program": "dft", "energy_above_hull_meV_per_atom": 105, "magnetic_order": "ferromagnetic", "kind_of_order_is_decided_in_this_method": false}, "notes_on_the_results": {"notes": ["The free electrons' plasma energy is 2.96 eV (2.6 across c and 3.6 along c). The plasmon is given for light polarised along c, where the crystal conducts best. That polarisation's ε₁ first rises through zero at 1.31 eV, but with an ε₂ of 24 that is too damped to count as a plasmon. The lowest zero that is sharp, or has little loss, is the plasmon at 9.01 eV.", "For light polarised along c, the ε₂ of the transitions between bands is already over 1 at 0.3 eV, the lowest energy that is looked at, so no onset is given. A clear window, in which it stays under 1 just above the plasmon, is looked for only where the plasmon lies under 5 eV.", "At 633 nm, by axis, ε is 5.3 + 24i across c and −0.33 + 24i along c. Depending on the polarisation, it reflects 53% across c and 57% along c, a contrast of 3 points by the unrounded values.", "The absorption of a small sphere of it in water has no strong, clear peak between 0.5 and 5 eV, but rises to 74 μm² per μm³ by 5 eV. The sphere's plasmon needs ε₁ near −3.5 and a small ε₂.", "From 0.83 eV to 1.31 eV, ε₁ is negative for one polarisation and positive for another, and that is the widest of several such stretches. But to count as hyperbolic it has to be larger in size than ε₂ in both, and no such range is 0.05 eV wide. Within that stretch it comes nearest at 1.20 eV, where ε is 6.0 + 32i across c and −5.3 + 27i along c.", "The remaining notes are on the crystal's structure and ground state.", "The magnetic order is undecided, since the lowest states are too close to rank with confidence."]}, "run_times": {"this_property": ["r²SCAN single point with independent-particle optics (12 atoms, 800 k-points, 206 bands, k·p interpolation between the k-points, spin-polarised): 73 s on 16 vCPUs (AMD EPYC)."]}}